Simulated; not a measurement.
{"formula": "TaS2", "space_group": "P-3m1", "property": "plasma frequency and Fermi velocity", "method": {"name": "r²SCAN+rVV10", "program": "The DFT code and BoltzTraP2 26.3.1", "known_error": "In our tests on 28 metals, its plasma frequencies missed the measured ones by 13% in the median and were mostly too high, most of all in the magnets Fe and FeSn, at 1.7 and 2.6 times the measured."}, "notes": ["BoltzTraP2 interpolated the bands from 1102 irreducible k-points. The sums over the Fermi surface are at 300 K, without spin–orbit coupling. The plasma frequency is Drude's, unscreened. All electrons are taken to have one mean free path λ, which isn't calculated. Correlations that make electrons heavier are left out."], "values": {"plasma_frequency_eV": 4.73, "rms_fermi_velocity_1e5_m_per_s": 5.87, "resistivity_times_mean_free_path_1e-16_ohm_m2": 13.5, "lowest_plasma_frequency_eV": 1.83, "highest_plasma_frequency_eV": 5.65, "resistivity_times_mean_free_path_along_best_axis_1e-16_ohm_m2": 9.53, "resistivity_times_mean_free_path_along_worst_axis_1e-16_ohm_m2": 82.0}, "measured": ["Measured on TaS2 (P63/mmc): plasma energy 2.98 eV (roughly, in the basal plane, from the integrated optical conductivity, on a single crystal).", "Measured on TaS2 (P63/mmc): plasma energy 2.98 eV (single crystal, in the basal plane, in-plane reflectivity)."], "structure": {"cell": {"a": 3.365, "c": 5.953}, "sites": [["Ta", "1a", 0, 0, 0], ["S", "2d", "1/3", "2/3", 0.2553]], "relaxed_in": "r²SCAN+rVV10", "starting_structure": "a calculated one from the Materials Project"}, "ground_state": {"method": "r²SCAN+rVV10", "program": "dft", "energy_above_hull_meV_per_atom": 23, "magnetic_order": "none"}, "notes_on_the_results": {"notes": ["The plasma frequency is 5.65 eV in the ab plane and 1.83 along c, with a root mean square of 4.73.", "The resistivity times λ is 9.53 × 10⁻¹⁶ Ω m² in the ab plane and 82.0 along c, with a harmonic mean of 13.5.", "The remaining notes are on the crystal's structure and ground state.", "The crystal lies 23 meV per atom above another structure of this formula, a measured one (COD 9007815) in space group P6_3/mmc."]}, "run_times": {"this_property": ["r²SCAN+rVV10 single point with band energies, 4 runs (3 atoms, 972 k-points): from 6 s (bands at 320 k-points) to 10 s (bands at 377 k-points) on 4 vCPUs (AMD EPYC), summing to 32 s.", "r²SCAN+rVV10 single point with band energies (3 atoms, 972 k-points, bands at 1,102 k-points): 7 s on 16 vCPUs (AMD EPYC).", "BoltzTraP2, band interpolation and Boltzmann transport, 3 runs (3 atoms, 3 bands): from 6 s (161 irreducible k-points) to 12 s (1,102 irreducible k-points) on 4 vCPUs (AMD EPYC), summing to 24 s.", "Together these used 5.6 vCPU-minutes."]}}